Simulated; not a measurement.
{"formula": "La2Ga3Al5", "space_group": "P-4m2", "property": "electric field gradients and quadrupole couplings", "method": {"name": "r²SCAN", "program": "dft", "known_error": "In our tests on 74 crystals, 83 quadrupole couplings of various elements lay typically 10% from the measured ones, and within 25% four times in five, though small ones can be far off."}, "notes": ["The gradients are for atoms at rest. Vzz is the tensor's principal value of largest size. A coupling is the size of eQVzz/h, for the isotope's tabulated quadrupole moment Q (Stone, IAEA, INDC(NDS)-0833, 2021). A site's number counts its element's sites in the structure's order."], "caution": "Some of these results are doubtful; see the notes after them.", "values": {"sites": {"La": {"Vzz_1e21_V_per_m2": 4.16, "asymmetry": 0.18, "isotope": "139La", "quadrupole_coupling_size_MHz": 20.7, "highest_NQR_line_MHz": 4.43}, "Ga1": {"Vzz_1e21_V_per_m2": -4.02, "asymmetry": 0.0, "isotope": "69Ga", "quadrupole_coupling_size_MHz": 16.6, "highest_NQR_line_MHz": 8.31}, "Ga2": {"Vzz_1e21_V_per_m2": -2.6, "asymmetry": 0.56, "isotope": "69Ga", "quadrupole_coupling_size_MHz": 10.7, "highest_NQR_line_MHz": 5.65}, "Al1": {"Vzz_1e21_V_per_m2": -1.77, "asymmetry": 0.0, "Vzz_axis": "along c", "isotope": "27Al", "quadrupole_coupling_size_MHz": 6.29, "highest_NQR_line_MHz": 1.89}, "Al2": {"Vzz_1e21_V_per_m2": -1.72, "asymmetry": 0.0, "Vzz_axis": "along c", "isotope": "27Al", "quadrupole_coupling_size_MHz": 6.09, "highest_NQR_line_MHz": 1.83}, "Al3": {"Vzz_1e21_V_per_m2": -1.79, "asymmetry": 0.0, "Vzz_axis": "along c", "isotope": "27Al", "quadrupole_coupling_size_MHz": 6.36, "highest_NQR_line_MHz": 1.91}, "Al4": {"Vzz_1e21_V_per_m2": 0.51, "asymmetry": 0.11, "Vzz_axis": "along c (towards a neighbouring Ga)", "isotope": "27Al", "quadrupole_coupling_size_MHz": 1.8, "highest_NQR_line_MHz": 0.54}}}, "structure": {"cell": {"a": 4.347, "c": 10.969}, "sites": [["La", "2g", 0, 0.5, 0.2515], ["Ga", "1a", 0, 0, 0], ["Ga", "2g", 0, 0.5, 0.8675], ["Al", "1b", 0.5, 0.5, 0], ["Al", "1c", 0.5, 0.5, 0.5], ["Al", "1d", 0, 0, 0.5], ["Al", "2g", 0, 0.5, 0.6373]], "relaxed_in": "r²SCAN", "starting_structure": "a calculated one from the Alexandria database"}, "ground_state": {"method": "r²SCAN", "program": "dft", "energy_above_hull_meV_per_atom": 44, "magnetic_order": "none"}, "notes_on_the_results": {"notes": ["By Löwdin's projections, Al1's p orbital along the axis of Vzz holds 0.72 electrons, and the two across it 0.60 each on average; Al2's p orbital along the axis of Vzz holds 0.80 electrons, and the two across it 0.67 each on average; Al3's p orbital along the axis of Vzz holds 0.80 electrons, and the two across it 0.67 each on average. These counts move charge from anions to cations, so they compare only between sites with like neighbours, and to about 0.03 electron. In our tests an imbalance of under 0.2 electron followed the gradient poorly.", "At La, Ga1 and Ga2, a coarser mesh of k-points may change the gradient by up to a quarter, or by 0.04 × 10²¹ V/m² where it is small.", "The remaining notes are on the crystal's structure and ground state.", "Another structure of this formula, one from Alexandria in space group Ibam, lies 19 meV per atom below the crystal."]}, "run_times": {"this_property": ["r²SCAN single point with electric field gradients, 2 runs (10 atoms): 17 s (968 k-points) and 33 s (1,960 k-points) on 16 vCPUs (Intel Xeon).", "r²SCAN single point (10 atoms, 432 k-points): 55 s on 4 vCPUs (Intel Xeon).", "Together these used 17 vCPU-minutes."]}}